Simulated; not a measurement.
{"formula": "KDyVCl6", "space_group": "P-31c", "property": "Bader charges", "method": {"name": "r²SCAN+U+rVV10 (U = 1 eV on V), with Bader's analysis of the density", "program": "our DFT code", "known_error": "In our tests on ten compounds of lanthanides with 4f in the core, our DFT code's charge on the lanthanide was 0.03 to 0.08 e higher than VASP's, and no other element's differed by more."}, "notes": ["A Bader charge is not an oxidation state: in a salt it's usually smaller, and in an alloy it also counts how the atoms share the space.", "Our own script averages the atoms' charges, and gives any maximum of the density on a bond between two like atoms of a non-metal or metalloid to those atoms.", "The remaining notes are on the crystal's structure and ground state.", "Dy is calculated as trivalent, with its 4f electrons held in the core, so their moment and levels are left out. Its PAW file is pslibrary's, regenerated with an added f projector that was set by agreement with VASP.", "In our tests on five chlorides and bromides, the gap in r²SCAN with a U was up to 1.5 eV too narrow.", "r²SCAN+U+rVV10 can choose the wrong magnetic order, or give one to a crystal that really has none."], "caution": "The crystal's structure or ground state is in some doubt; see the notes after the results.", "values": {"mean_charges_e": {"K": 0.87, "Dy": 2.13, "V": 1.45, "Cl": -0.74}, "mean_basin_volumes_Å3": {"K": 21.5, "Dy": 15.1, "V": 11.4, "Cl": 33.6}}, "structure": {"cell": {"a": 6.629, "c": 13.4}, "sites": [["K", "2b", 0, 0, 0], ["Dy", "2c", "1/3", "2/3", 0.25], ["V", "2d", "2/3", "1/3", 0.25], ["Cl", "12i", 0.0151, 0.3734, 0.6406]], "relaxed_in": "r²SCAN+U+rVV10 (U = 1 eV on V)", "starting_structure": "a calculated one from the Alexandria database"}, "ground_state": {"method": "r²SCAN+U+rVV10", "program": "our DFT code", "energy_above_hull_meV_per_atom": 29, "magnetic_order_without_4f_moments": "ferromagnetic", "kind_of_order_is_decided_in_this_method": false}, "notes_on_the_results": {"notes": ["The basins leave out 2% of the cell, where the density is under 0.001 electrons per bohr³.", "The remaining notes are on the crystal's structure and ground state.", "The magnetic order is undecided, since the lowest states are too close to rank with confidence."]}, "run_times": {"this_property": ["Our DFT code, r²SCAN+U+rVV10 single point with Bader charges (18 atoms, 108 k-points, spin-polarised): 20 s on 16 vCPUs (AMD EPYC)."]}}